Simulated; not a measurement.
{"formula": "BaMgPdZn2", "space_group": "Imm2", "property": "optical response and colour of a metal", "method": {"name": "r²SCAN", "program": "dft", "known_error": "In our tests on 21 metals, its reflectance near 633 nm missed the measured one by 4 percentage points in the median, but by 19 to 28 in copper, TiN and AuAl₂, and in an earlier test by 38 in VN."}, "notes": ["The spectrum is that of independent particles, without local fields or spin–orbit coupling. The free electrons' damping isn't calculated, but taken as 0.1 eV. The transitions between bands are smeared by 0.1 eV, and their lifetimes, which would smooth peaks and dips, are left out.", "A reflectance is a flat surface's at normal incidence, and the colour is that of its mirror reflection in daylight. They and ε are means over polarisations. The film is free-standing and has that mean ε, and the sunlight is AM1.5G. The sphere is far smaller than the wavelength, and a value for a range is a mean over photon energy. The dip is the lowest clear local minimum from 390 to 750 nm, and its place is only rough.", "The lowest plasmon is taken as the first energy at which ε₁ rises through zero with an ε₂ under 2, or under 5 if that zero is sharp. The strongest peak of energy loss can lie far higher. Over 8 eV ε₁ often grazes zero, so the plasmon can be many eV wide, and another zero could have counted. Its energy hasn't been tested against measurement."], "values": {"unscreened_plasma_energy_of_free_electrons_eV": 4.72, "least_unscreened_plasma_energy_over_polarisations_eV": 4.19, "polarisation_of_plasmon_and_onset": "along b", "lowest_plasmon_eV": 10.11, "interband_onset_eV": null, "reflectance_percent": {"450 nm": 61, "550 nm": 66, "633 nm": 68, "650 nm": 70}, "permittivity_at_633_nm": {"ε1": -11, "ε2": 11}, "dip_in_reflectance": {"wavelength_nm": 410, "reflectance_percent": 52}, "interband_ε2": {"0.5 eV": 94, "0.75 eV": 66, "1 eV": 44, "1.25 eV": 30, "1.5 eV": 19, "2 eV": 11, "3 eV": 6.6, "5 eV": 2.8}, "plasmonic_quality_−ε1/ε2_at_633_nm": 0.96, "colour_CIELAB": {"L*": 85, "a*": -2, "b*": 5, "C*": 5}, "sunlight_absorbed_by_an_opaque_piece_percent": 28, "daylight_through_a_10_nm_film_percent": 33, "width_of_hyperbolic_range_eV": 0.0, "absorption_of_a_small_sphere_in_water_um2_per_um3": {"400 to 700 nm": 26, "700 to 1350 nm": 3.7}, "mean_interband_ε2_from_800_to_2500_nm": 48}, "structure": {"cell": {"a": 4.348, "b": 4.415, "c": 11.852}, "sites": [["Ba", "2a", 0, 0, 0], ["Mg", "2b", 0, 0.5, 0.2427], ["Pd", "2a", 0, 0, 0.6111], ["Zn", "2a", 0, 0, 0.3839], ["Zn", "2b", 0, 0.5, 0.7431]], "relaxed_in": "r²SCAN", "starting_structure": "a calculated one from the Alexandria database"}, "ground_state": {"method": "r²SCAN", "program": "dft", "energy_above_hull_meV_per_atom": 73, "magnetic_order": "none"}, "notes_on_the_results": {"notes": ["The free electrons' plasma energy is 4.72 eV (4.9 along a, 5.1 along b and 4.2 along c). The plasmon is given for light polarised along b, where the crystal conducts best. With the transitions between bands, the lowest plasmon lies at 10.11 eV, where that polarisation's ε₁ rises through zero and ε₂, with the free electrons' part, is 1.1.", "Up to 8 eV, the mean ε₂ of the transitions between bands has a local peak of 95 at 0.5 eV. For light polarised along b, the ε₂ of the transitions between bands is already over 1 at 0.3 eV, the lowest energy that is looked at, so no onset is given. A clear window, in which it stays under 1 just above the plasmon, is looked for only where the plasmon lies under 5 eV.", "At 633 nm, by axis, ε is −11 + 11i along a, −7.5 + 12i along b and −14 + 11i along c. Depending on the polarisation, it reflects 70% along a, 61% along b and 75% along c, a contrast of 13 points by the unrounded values.", "Between 0.5 and 5 eV, a small sphere of it in water absorbs with its most prominent peak at 4.92 eV, where its cross-section for each volume is 144 μm² per μm³ and ε is −2.6 + 2.8i for the polarisation that absorbs most. The sphere's plasmon needs ε₁ near −3.5 and a small ε₂."]}, "run_times": {"this_property": ["r²SCAN single point with independent-particle optics (5 atoms, 512 k-points, 76 bands, k·p interpolation between the k-points): 76 s on 4 vCPUs (AMD EPYC)."]}}